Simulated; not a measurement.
{"formula": "Ba2UO3N", "space_group": "Immm", "property": "band gap", "method": {"name": "HSE06, without phonons or spin–orbit coupling", "program": "dft", "known_error": "We have no test on such magnets, and in our tests on four magnetic dioxides of actinides HSE06 missed the measured gap by 0.3 eV on average."}, "notes": ["Whether the gap is direct is judged in the zone of the magnetic cell, which is twice as large as the crystal's primitive cell and folds its bands.", "Spin–orbit coupling, which is left out, splits a partly filled f shell, and may change this gap markedly.", "The remaining notes are on the crystal's structure and ground state.", "A partly filled 5f shell has several states in r²SCAN, and a calculation can end in one that is up to 0.1 eV per atom above the lowest, with another gap and another ranking of the magnetic orders.", "The ground state's moments on uranium are the spins alone, without the orbital moments that spin–orbit coupling brings. The real moments on uranium, and their order, may be quite different, or they may vanish.", "r²SCAN puts the filled 5f levels of uranium too high and the empty ones too low, so the real gap may be much wider than r²SCAN's, as it was by 1.5 to 2 eV in our tests of three dioxides.", "r²SCAN can choose the wrong magnetic order, or give one to a crystal that really has none."], "structure": {"cell": {"a": 4.31, "b": 4.426, "c": 13.584}, "sites": [["Ba", "4i", 0, 0, 0.353], ["U", "2a", 0, 0, 0], ["O", "2d", 0.5, 0, 0.5], ["O", "4i", 0, 0, 0.1616], ["N", "2b", 0, 0.5, 0.5]], "relaxed_in": "r²SCAN", "starting_structure": "a calculated one, made by putting other elements into a structure from the Materials Project or the Crystallography Open Database and relaxing it with the learned potential PET-OMat"}, "values": {"band_gap_eV": 3.18, "gap_type": "direct", "least_direct_gap_eV": 3.18, "band_gap_with_spin_orbit_eV": null}, "ground_state": {"method": "r²SCAN", "program": "dft", "energy_above_hull_meV_per_atom": 0, "band_gap_eV": 1.39, "band_gap_with_spin_orbit_eV": 1.13, "magnetic_order": "antiferromagnetic"}, "notes_on_the_results": {"notes": ["HSE06 with spin–orbit coupling isn't set up here for magnets. The change that the coupling makes in r²SCAN would leave a gap of 2.93 eV, but what it does to this partly filled shell there needn't hold in HSE06."]}, "run_times": {"this_property": ["HSE06 single point with band energies, 2 runs (14 atoms, 32 k-points, bands at 2 k-points, spin-polarised): 2.2 to 2.3 min each on 16 vCPUs (AMD EPYC).", "PBEsol+U single point, 2 runs (14 atoms, 20 k-points, spin-polarised): 9 to 22 s each on 4 vCPUs.", "PBEsol+U search for the lowest filling of the orbitals (14 atoms, 20 k-points, spin-polarised, light settings): 11 s on 4 vCPUs (AMD EPYC).", "Together these used 75 vCPU-minutes."]}}